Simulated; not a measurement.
{"formula": "BaHgSn", "space_group": "P6_3/mmc", "property": "plasma frequency and Fermi velocity", "method": {"name": "r²SCAN", "program": "The DFT code and BoltzTraP2 26.3.1", "known_error": "In our tests on 28 metals, its plasma frequencies missed the measured ones by 13% in the median and were mostly too high, most of all in the magnets Fe and FeSn, at 1.7 and 2.6 times the measured."}, "caution": "Some of these results are doubtful; see the notes after them.", "structure": {"cell": {"a": 4.944, "c": 9.69}, "sites": [["Ba", "2a", 0, 0, 0], ["Hg", "2c", "1/3", "2/3", 0.25], ["Sn", "2d", "1/3", "2/3", 0.75]], "relaxed_in": "r²SCAN", "starting_structure": "a measured one from the Crystallography Open Database"}, "values": {"plasma_frequency_eV": null, "rms_fermi_velocity_1e5_m_per_s": null, "resistivity_times_mean_free_path_1e-16_ohm_m2": null}, "ground_state": {"method": "r²SCAN", "program": "dft", "energy_above_hull_meV_per_atom": 0, "magnetic_order": "none"}, "notes_on_the_results": {"notes": ["The sums over the Fermi surface are at 300 K, without spin–orbit coupling. The plasma frequency is Drude's, unscreened. All electrons are taken to have one mean free path λ, which isn't calculated. Correlations that make electrons heavier are left out. The figures below failed a check, so they are only a guide, and aren't given as values.", "The plasma frequency is 1.52 eV in the ab plane and 0.51 along c, with a root mean square of 1.28. The root-mean-square velocity is 5.15 × 10⁵ m/s. On their own k-mesh, these sums have 0.080 states per eV and atom at the Fermi level.", "The resistivity times λ is 149 × 10⁻¹⁶ Ω m² in the ab plane and 734 along c, with a harmonic mean of 203.", "These figures aren't quite converged: between the two densest k-meshes that were used, the lowest, the middle and the highest plasma frequency differ by 0.01, 0.05 and 0.05 eV, and their root mean square by 3%.", "These figures fail our check of the slopes at some points, where the interpolated ones are about 7% too shallow."]}, "run_times": {"this_property": ["r²SCAN single point with band energies, 2 runs (6 atoms, 256 k-points): 16 s (bands at 84 k-points) and 25 s (bands at 42 k-points) on 4 vCPUs (AMD EPYC).", "r²SCAN single point with band energies, 13 runs (6 atoms, 256 k-points): from 7 s (bands at 240 k-points) to 63 s (bands at 3,654 k-points) on 16 vCPUs (AMD EPYC), summing to 5.8 min.", "BoltzTraP2, band interpolation and Boltzmann transport, 5 runs (6 atoms, 5 bands): from 4 s (42 irreducible k-points) to 19 s (1,330 irreducible k-points) on 4 vCPUs (AMD EPYC), summing to 41 s.", "BoltzTraP2, band interpolation and Boltzmann transport, 2 runs (6 atoms, 5 bands): 79 s (3,654 irreducible k-points) and 9.8 min (10,140 irreducible k-points) on 32 vCPUs (AMD EPYC).", "Together these used 7.6 vCPU-hours."]}}